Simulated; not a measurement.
{"formula": "Ta2PtSe7", "space_group": "C2/m", "property": "Seebeck coefficient against doping and temperature", "of": {"carriers": "electrons"}, "method": {"name": "Boltzmann equation at a constant relaxation time, on HSE06's bands with spin–orbit coupling, as our own script fitted them to its levels and r²SCAN's", "program": "The DFT code and BoltzTraP2 26.3.1", "known_error": "In our tests on five undoped semimetals at 300 K, it had the wrong sign in two, and missed the measured coefficients by 8 to 79 μV/K, while it gave another, Fe₂VAl, a false gap of about 1 eV. In later tests with the DFT code on ScAs and WSi₂, whose bands overlap by over 1 eV, it had the right signs, and missed their small coefficients by up to 7 μV/K. Our only test on a doped crystal whose bands overlap by over 0.1 eV in r²SCAN was Cu₃SbSe₄, which is really a semiconductor, and there it missed measured coefficients by up to 370 μV/K."}, "notes": ["BoltzTraP2 interpolated the bands from 423 k-points that symmetry leaves distinct, and misses further points near the edges by about 3 meV.", "Each mass is that of one parabolic band with as many electrons and the same conductivity or Seebeck coefficient. Those are of the electrons alone, and count the undoped crystal's own among them.", "While one sign of carrier conducts, the coefficient depends on how the relaxation time changes with energy, and not on its length. The second set of values has scattering in proportion to the density of states, which in doped crystals missed measurements by more, nearly always falling short, and sometimes had the wrong sign. Among undoped semimetals it had the measured sign in CoSi, NbP, NbAs, TaAs and ScAs, but on r²SCAN's bands not in Fe₂VAl.", "Doping only moves the Fermi level in the static crystal's bands, which is crude at 10²¹ per cm³. Phonon drag and polarons are left out, and whether the crystal can be so doped or so heated isn't calculated."], "caution": "Some of these results are doubtful; see the notes after them.", "structure": {"cell": {"a": 14.217, "b": 3.547, "c": 18.822, "beta": 109.31}, "sites": [["Pt", "4i", 0.1899, 0, 0.2093], ["Ta", "4i", 0.2688, 0, 0.908], ["Ta", "4i", 0.3478, 0, 0.6016], ["Se", "4i", 0.0272, 0, 0.4187], ["Se", "4i", 0.0694, 0, 0.2934], ["Se", "4i", 0.1421, 0, 0.9891], ["Se", "4i", 0.2336, 0, 0.6955], ["Se", "4i", 0.2982, 0, 0.4475], ["Se", "4i", 0.3499, 0, 0.1706], ["Se", "4i", 0.4218, 0, 0.8717]], "relaxed_in": "r²SCAN+rVV10", "starting_structure": "a calculated one from the Materials Project"}, "values": {"net_doping_per_cm3": [1e+18, 1e+19, 1e+20, 1e+21], "seebeck_coefficient_microvolt_per_K": {"300 K": [-8, -7, -5, -25], "600 K": [-13, -13, -16, -39], "900 K": [-18, -19, -25, -46]}, "seebeck_coefficient_with_scattering_by_density_of_states_microvolt_per_K": {"300 K": [-6, -6, -6, -15], "600 K": [-6, -7, -16, -31], "900 K": [-15, -16, -24, -40]}, "seebeck_coefficient_by_axis_microvolt_per_K": {"best conducting": {"300 K": [-18, -18, -17, -26], "600 K": [-35, -35, -39, -42], "900 K": [-46, -47, -54, -52]}, "second": {"300 K": [13, 13, 20, -13], "600 K": [34, 35, 43, 33], "900 K": [51, 52, 59, 74]}, "third": {"300 K": [10, 10, 17, 16], "600 K": [25, 25, 31, 24], "900 K": [41, 41, 44, 33]}}, "conductivity_over_relaxation_time_1e18_per_ohm_m_s": {"300 K": [14, 14, 15, 29], "600 K": [14, 14, 15, 28], "900 K": [15, 15, 16, 28]}, "conductivity_over_relaxation_time_by_axis_1e18_per_ohm_m_s": {"best conducting": {"300 K": [28, 28, 30, 83], "600 K": [29, 30, 31, 81], "900 K": [32, 33, 35, 80]}, "second": {"300 K": [12, 12, 12, 2.8], "600 K": [12, 12, 11, 3.0], "900 K": [11, 11, 10, 3.5]}, "third": {"300 K": [2.3, 2.3, 2.2, 1.1], "600 K": [2.2, 2.2, 2.0, 1.1], "900 K": [2.1, 2.1, 2.0, 1.1]}}, "undoped_seebeck_coefficient_microvolt_per_K": {"300 K": -8, "600 K": -13, "900 K": -18}, "undoped_seebeck_coefficient_with_scattering_by_density_of_states_microvolt_per_K": {"300 K": -6, "600 K": -6, "900 K": -15}, "undoped_seebeck_coefficient_by_axis_microvolt_per_K": {"best conducting": {"300 K": -18, "600 K": -35, "900 K": -46}, "second": {"300 K": 13, "600 K": 34, "900 K": 51}, "third": {"300 K": 9, "600 K": 24, "900 K": 41}}, "undoped_conductivity_over_relaxation_time_1e18_per_ohm_m_s": {"300 K": 14, "600 K": 14, "900 K": 15}, "undoped_conductivity_over_relaxation_time_by_axis_1e18_per_ohm_m_s": {"best conducting": {"300 K": 28, "600 K": 29, "900 K": 32}, "second": {"300 K": 12, "600 K": 12, "900 K": 11}, "third": {"300 K": 2.3, "600 K": 2.2, "900 K": 2.1}}, "undoped_carriers_of_each_sign_per_cm3": {"300 K": 2.1e+20, "600 K": 2.2e+20, "900 K": 2.5e+20}, "fermi_level_above_the_conduction_band_bottom_eV": {"300 K": [0.11, 0.11, 0.14, 0.42], "600 K": [0.11, 0.11, 0.14, 0.41], "900 K": [0.11, 0.11, 0.14, 0.41]}, "conductivity_mass_in_electron_masses": {"300 K": [0.81, 0.82, 0.83, 0.98], "600 K": [0.85, 0.85, 0.86, 0.99], "900 K": [0.89, 0.89, 0.9, 1.0]}, "seebeck_mass_in_electron_masses": {"300 K": [0.72, 0.71, 0.68, 0.82], "600 K": [0.71, 0.7, 0.69, 0.68], "900 K": [0.69, 0.69, 0.69, 0.59]}, "highest_power_factor_over_relaxation_time_1e10_W_per_m_K2_s": {"300 K": 1.9, "600 K": 4.6, "900 K": 6.4}, "doping_at_that_power_factor_per_cm3": {"300 K": 9e+20, "600 K": 9e+20, "900 K": 9e+20}, "seebeck_coefficient_at_that_power_factor_microvolt_per_K": {"300 K": -27, "600 K": -42, "900 K": -50}, "overlap_of_these_bands_eV": 0.23}, "ground_state": {"method": "r²SCAN+rVV10", "program": "dft", "energy_above_hull_meV_per_atom": 4, "magnetic_order": "none"}, "notes_on_the_results": {"notes": ["The bands are r²SCAN's, corrected by a fit to HSE06's own levels at 48 k-points. Near the edges the fit misses a point that is left out of it by about 12 meV, on average.", "The bands have an overlap of 0.23 eV, against an overlap of 0.29 eV in r²SCAN with spin–orbit coupling. A narrow gap or an overlap can change much with the method, and these results with it. HSE06 was made self-consistent on a thin k-mesh, which can widen a narrow gap by about 0.05 eV.", "Within 0.3 eV of their bottom, the conduction bands have minima at the zone-boundary point k = (1, 0, −0.5) (one valley). Here k is in the reciprocal axes of the conventional cell. Near the conduction band's bottom the fit misses one of HSE06's own levels by 33 meV, so a valley there may be only the fit's, and the electrons' masses and coefficients may be well off. Valleys with a barrier of under 15 meV between them count as one.", "If the real crystal has a gap, even HSE06 may leave it too narrow or closed, since the structure was relaxed without one, which can move the bonds that set it.", "The undoped crystal's own electrons and holes change the coefficient by 10 μV/K or more up to 10²⁰ per cm³ at 300 K, up to 10²⁰ at 600 K and up to 10²⁰ at 900 K, and the second set's often at heavier doping and lower temperature too. Those values hang on the overlap, and on giving electrons and holes the same relaxation time.", "The undoped values hang on the overlap, and the coefficient above all on the assumption that electrons and holes have the same relaxation time.", "The values without an axis are for grains of all orientations side by side. In so low a symmetry the axes are the conductivity's principal ones, which are found anew at each doping and temperature. It can conduct under 5% as well along the second and along the third as it does at best, so the coefficient there is of little use, and a few carriers of the other sign can set it.", "The highest power factor is sought among the dopings of 10¹⁷ to 10²¹ per cm³ that give the coefficient the carriers' own sign, and leave the Fermi level within 0.5 eV of the overlap. At 300, 600 and 900 K its coefficient is under 100 μV/K in size, so the carriers' own conduction of heat would leave a poor thermoelectric."]}, "run_times": {"this_property": ["r²SCAN single point (20 atoms, 40 k-points): 21 s on 4 vCPUs (Intel Xeon).", "r²SCAN single point (20 atoms, 216 k-points): 14 s on 16 vCPUs (AMD EPYC).", "r²SCAN single point with band energies, 3 runs (20 atoms, 144 k-points): from 17 s (bands at 24 k-points) to 34 s (bands at 15 k-points) on 16 vCPUs, summing to 80 s.", "r²SCAN+SOC single point with band energies, 17 runs (20 atoms, 144 k-points): from 54 s (bands at 4 k-points) to 3.4 min (bands at 27 k-points) on 16 vCPUs, summing to 29 min.", "Gaussian-process model of a hybrid's correction to the bands, 4 runs: 2 s each on 4 vCPUs (Intel Xeon), summing to 8 s.", "HSE06+SOC single point with band energies, 7 runs (20 atoms, 12 k-points, bands at 6 k-points, light settings): 2.2 to 7.8 min each on 32 vCPUs, summing to 38 min.", "BoltzTraP2, band interpolation and Boltzmann transport (20 atoms, 12 bands, 423 irreducible k-points): 17 s on 4 vCPUs (Intel Xeon).", "BoltzTraP2, band interpolation and search for valleys (20 atoms, 12 bands, 423 irreducible k-points): 12 s on 4 vCPUs (Intel Xeon).", "Together these used 28 vCPU-hours."]}}